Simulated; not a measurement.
{"formula": "C5H4CuO4", "space_group": "P4_12_12", "property": "band gap", "method": {"name": "HSE06, without phonons or spin–orbit coupling", "program": "dft", "known_error": "In our tests on nine magnetic oxides of copper, HSE06's gap was always wider than the measured one, by 1.4 eV on average."}, "notes": ["Excitations within a partly filled d shell can absorb light far below this gap.", "The remaining notes are on the crystal's structure and ground state.", "r²SCAN binds monovalent Cu in oxides too weakly against divalent Cu and the metal, by about 0.1 eV for each Cu atom in our test against measurement. So it makes Cu₂O unstable against CuO and Cu, though the real one is stable.", "r²SCAN+rVV10 can choose the wrong magnetic order, or give one to a crystal that really has none."], "caution": "The crystal's structure or ground state is in some doubt; see the notes after the results.", "structure": {"cell": {"a": 6.601, "c": 11.886}, "sites": [["Cu", "4a", 0.2294, 0.2294, 0], ["H", "8b", 0.039, 0.6273, 0.7532], ["H", "8b", 0.1534, 0.7387, 0.6262], ["C", "4a", 0.8749, 0.8749, 0], ["C", "8b", 0.0365, 0.8713, 0.0866], ["C", "8b", 0.1654, 0.7052, 0.7151], ["O", "8b", 0.0244, 0.8023, 0.4235], ["O", "8b", 0.0148, 0.7529, 0.1688]], "relaxed_in": "r²SCAN+rVV10", "starting_structure": "a measured one from the Crystallography Open Database"}, "values": {"band_gap_eV": 4.12, "gap_type": "direct", "valence_top_at": "R", "conduction_bottom_at": "R", "least_direct_gap_eV": 4.12, "sizes_of_the_largest_moments_within_atomic_spheres_μB": {"Cu": 0.75}}, "ground_state": {"method": "r²SCAN+rVV10", "program": "dft", "energy_above_hull_meV_per_atom": 207, "band_gap_eV": 1.71, "magnetic_order": "antiferromagnetic"}, "notes_on_the_results": {"notes": ["The remaining notes are on the crystal's structure and ground state.", "Its volume ends 6% smaller than in the measured structure from which it began."]}, "run_times": {"this_property": ["HSE06 single point with band energies (56 atoms, 18 k-points, bands at 6 k-points, spin-polarised): 1.9 min on 16 vCPUs (AMD EPYC)."]}}